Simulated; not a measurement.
{"formula": "ZrPd6Sn", "space_group": "P4/mmm", "property": "Mössbauer parameters", "of": {"nucleus": "119Sn"}, "method": {"name": "r²SCAN", "program": "dft", "known_error": "In our tests its isomer shifts missed 27 measured ones by 0.12 mm/s on average, and its splittings were typically a quarter off, and too large for tin(II)."}, "notes": ["The parameters are for atoms at rest. Velocities are for the γ ray of 23.87 keV. The splitting has the sign of eQVzz, for the excited level's tabulated quadrupole moment Q of −132 mb (Stone, IAEA, INDC(NDS)-0833, 2021).", "The isomer shift is against CaSnO₃ or SnO₂, from the density at the nucleus by a straight line that is fitted to the measured shifts of 27 sites. How well it ranks similar crystals hasn't been tested.", "Spin–orbit coupling is left out, which can move the gradients at and beside Sn. In our tests it moved some heavy elements' by next to nothing, and Bi's in Bi₂Se₃ by over half."], "values": {"sites": {"Sn": {"isomer_shift_mm_per_s": 1.72, "quadrupole_splitting_mm_per_s": -0.07, "Vzz_1e21_V_per_m2": 0.88, "asymmetry": 0, "Vzz_axis": "along c"}}}, "structure": {"cell": {"a": 4.006, "c": 7.98}, "sites": [["Zr", "1a", 0, 0, 0], ["Pd", "1c", 0.5, 0.5, 0], ["Pd", "1d", 0.5, 0.5, 0.5], ["Pd", "4i", 0, 0.5, 0.247], ["Sn", "1b", 0, 0, 0.5]], "relaxed_in": "r²SCAN", "starting_structure": "a calculated one from the Alexandria database"}, "ground_state": {"method": "r²SCAN", "program": "dft", "energy_above_hull_meV_per_atom": 0, "magnetic_order": "none"}, "notes_on_the_results": {"notes": ["At Sn, a coarser mesh of k-points changes the quadrupole splitting by 0.01 mm/s.", "By Löwdin's projections, Sn's valence shell holds 1.44 s and 2.56 p electrons, of which the p orbital along the axis of Vzz holds 0.87 electrons, and the two across it 0.85 each on average. These counts move charge from anions to cations, so they compare only between sites with like neighbours, and to about 0.03 electron. In our tests an imbalance of under 0.2 electron followed the gradient poorly. In a few test crystals an s electron was worth about +3.6 mm/s of shift, and a p electron −0.4."]}, "run_times": {"this_property": ["r²SCAN single point with electric field gradients (8 atoms, 3,072 k-points): 20 s on 16 vCPUs (AMD EPYC).", "r²SCAN single point with electric field gradients (8 atoms, 1,440 k-points): 34 s on 4 vCPUs (AMD EPYC).", "r²SCAN single point (8 atoms, 648 k-points): 21 s on 4 vCPUs (AMD EPYC).", "Together these used 9.0 vCPU-minutes."]}}